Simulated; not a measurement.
{"formula": "Y3MgZn4", "space_group": "R-3m", "property": "surface energy and work function", "of": {"face": "(0 0 0 1)", "terminations": ["Mg, with Zn at 1.03 Å beneath it as cut", "Zn, with Y at 0.88 Å beneath it as cut"]}, "method": {"name": "r²SCAN on a slab", "program": "dft", "known_error": "In our r²SCAN tests, work functions were 0.2 eV too low on average and up to 0.7 (37 faces of 16 crystals), and five elements' mean surface energies within 21% of measurement; compounds' are untested."}, "notes": ["The surface stress is rough: in our test on one face of a metal, it went from 0.8 to 1.9 N/m with the mesh and the thickness.", "The cut breaks 19.1 Mg–Zn (3.02 to 3.09 Å), 14.3 Y–Mg (3.42 Å) and 9.6 Y–Zn (2.93 Å) bonds per nm², for the two new faces together.", "The slab's two sides differ, so its energy and stress are their means, and any pair of numbers is in the order of the terminations.", "The slab is bare and stoichiometric. A learned potential (PET-OMat) chose its cut and starting positions, from which r²SCAN relaxed it, with its middle held. A reconstruction may have been missed, and no other thickness was tried."], "structure": {"cell": {"a": 4.915, "c": 24.504}, "sites": [["Y", "3a", 0, 0, 0], ["Y", "6c", 0, 0, 0.2445], ["Mg", "3b", 0, 0, 0.5], ["Zn", "6c", 0, 0, 0.1248], ["Zn", "6c", 0, 0, 0.3741]], "relaxed_in": "r²SCAN", "starting_structure": "a calculated one from the Alexandria database", "slab": {"atoms": 16, "thickness_A": 16.3, "surface_cell": {"a": 4.91, "b": 4.91, "gamma": 120.0}}}, "values": {"mean_surface_energy_J_per_m2": 1.23, "work_function_eV": [3.78, 3.82], "mean_tensile_surface_stress_averaged_over_directions_N_per_m": -0.2, "outer_atoms_move_out_from_slab_middle_A": [{"Mg": -0.3}, {"Zn": -0.26}]}, "ground_state": {"method": "r²SCAN", "program": "dft", "energy_above_hull_meV_per_atom": 35, "magnetic_order": "none"}, "notes_on_the_results": {"notes": ["Another cut of this face gives 1.19 J/m², as the mean of its two sides.", "Another cut of this face gives 1.19 J/m²."]}, "run_times": {"this_property": ["The learned potential PET-OMat, first guess at the structure, which DFT may not use (8 atoms): 7 s on 4 vCPUs (AMD EPYC).", "The learned potential PET-OMat, screening and relaxations of candidate slabs, 3 runs (at most 112 atoms): from 33 s (1 face) to 3.7 min (15 faces) on 16 vCPUs (AMD EPYC), summing to 5.3 min.", "r²SCAN relaxation in a fixed cell, 7 runs (cell with vacuum): from 24 s (16 atoms, 64 k-points, 4 steps) to 2.1 min (24 atoms, 64 k-points, 6 steps) on 16 vCPUs (Intel Xeon), summing to 11 min.", "r²SCAN single point, 11 runs: from 15 s (16 atoms, 121 k-points, cell with vacuum) to 4.3 min (48 atoms, 44 k-points, cell with vacuum) on 16 vCPUs (Intel Xeon), summing to 15 min.", "r²SCAN single point (8 atoms, 968 k-points): 60 s on 4 vCPUs (Intel Xeon).", "Together these used 8.5 vCPU-hours.", "These runs were for 7 cuts of its faces together."]}}